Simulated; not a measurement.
{"formula": "GaS", "space_group": "C2/m", "property": "effective masses", "method": {"name": "r²SCAN+rVV10 without spin–orbit coupling or phonons, as the bare bands' conductivity masses, averaged over each edge's carriers at 300 K", "program": "The DFT code and BoltzTraP2 26.3.1", "known_error": "In our tests against HSE06 with spin–orbit coupling, r²SCAN's mean masses were 8% off for the electrons of 12 semiconductors and 13% off for the holes of nine, which were mostly too light."}, "notes": ["A carrier's mass is the harmonic mean over directions.", "The distance to the next band is the least at one k-point, among the states within 0.1 eV of the edge.", "Coordinates of k are in the reciprocal axes of the conventional cell.", "The remaining notes are on the crystal's structure and ground state.", "The gap in r²SCAN+rVV10 is typically 20 to 30% too narrow, by our tests."], "values": {"electron_mass_mₑ": 0.37, "electron_masses_by_direction_mₑ": {"along b": 0.28, "at 4° from [101]": 0.38, "at 23° from c": 0.55}, "electron_mass_within_layers_mₑ": 0.33, "electron_density_of_states_mass_mₑ": 0.4, "effective_density_of_conduction_states_at_300_K_per_cm3": 6.3e+18, "conduction_bottom_at": "zone-boundary point k = (1, 0, −0.5)", "distance_to_the_next_conduction_band_eV": 0.27, "hole_mass_mₑ": 0.93, "hole_masses_by_direction_mₑ": {"at 9° from a": 0.41, "along b": 1.9, "at 9° from the normal to the ab plane": 4.2}, "hole_mass_within_layers_mₑ": 1.8, "hole_density_of_states_mass_mₑ": 2.4, "effective_density_of_valence_states_at_300_K_per_cm3": 9.2e+19, "valence_top_at": "near k = (0.83, 0, 0.19)", "distance_to_the_next_valence_band_eV": 0.01}, "structure": {"cell": {"a": 16.001, "b": 3.58, "c": 9.395, "beta": 103.98}, "sites": [["Ga", "4i", 0.0686, 0, 0.0905], ["Ga", "4i", 0.2503, 0, 0.7007], ["Ga", "4i", 0.3631, 0, 0.5715], ["S", "4i", 0.0473, 0, 0.3321], ["S", "4i", 0.3448, 0, 0.3185], ["S", "4i", 0.3417, 0, 0.936]], "relaxed_in": "r²SCAN+rVV10", "starting_structure": "a calculated one from the Alexandria database"}, "ground_state": {"method": "r²SCAN+rVV10", "program": "dft", "energy_above_hull_meV_per_atom": 36, "magnetic_order": "none"}, "notes_on_the_results": {"notes": ["The remaining notes are on the crystal's structure and ground state.", "The crystal lies 36 meV per atom above another structure of this formula, a measured one (COD 9008966) in space group P6_3/mmc."]}, "run_times": {"this_property": ["r²SCAN+rVV10 single point with band energies, 5 runs (12 atoms, 60 k-points): from 7 s (bands at 69 k-points) to 17 s (bands at 256 k-points) on 16 vCPUs (AMD EPYC), summing to 65 s.", "r²SCAN+rVV10 single point with band energies (12 atoms, 60 k-points, bands at 1 k-point): 10 s on 4 vCPUs (AMD EPYC).", "BoltzTraP2, band interpolation and Boltzmann transport (12 atoms, 4 bands, 576 irreducible k-points): 6 s on 4 vCPUs (AMD EPYC).", "Together these used 18 vCPU-minutes."]}}